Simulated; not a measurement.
{"pair": "He–Cr", "atomic_numbers": [2, 24], "series": ["Short-range repulsion between He and another atom", "Short-range repulsion between Cr and another atom"], "about": "The energy of two neutral atoms as they're pushed together, over that of the separate atoms in the same method. It sets how an ion scatters and slows in plasma etching, sputtering and implantation. Each value is that of the lowest electronic state found with the nuclei at rest. A real collision can be too fast to stay in that state, and can eject electrons, and in a solid the neighbours change the last few eV.", "method": "All-electron calculations in PySCF, spin-unrestricted, with scalar relativity (spin-free X2C), Gaussian nuclei, density fitting and no spin–orbit coupling. The basis is Dyall's uncontracted all-electron triple-zeta one, to which we added even-tempered diffuse functions, and d and f functions in its gaps. It has no counterpoise correction. Of the functionals, r²SCAN is the main one, and only ωB97M-V has a term for dispersion.", "search": "At each distance r²SCAN searched the spins and the numbers of filled σ, π, δ and φ orbitals, in the like double-zeta basis, with real orbitals and the symmetry C2v. It moved one electron at a time, tried the neighbouring distances' configurations and orbitals, and tried opposite spins on the two atoms. The other methods ranked up to twelve of its configurations within 2 eV of its lowest, in that basis. Its own lowest few and each of theirs were then run in the triple-zeta basis, where each method gives its lowest. They all start from r²SCAN's orbitals, so they can miss a state that it puts higher or lacks, as where Hartree–Fock would part the two spins further, or slide into another of the same symmetry. No solution's stability was tested, so one may be a saddle point, and too high. For each free atom, up to eight within 2 eV were run in every method. A d-block atom was also run from every high-spin filling of its s and d orbitals, and of their hybrids. Under about 100 eV, Hartree–Fock then made a like search of its own for the pair, and gives the lower of its two results. MP2 and CCSD(T) weren't run on that search's states.", "correlated_methods": "CCSD(T) is unrestricted MP2 in the triple-zeta basis, plus the difference between CCSD(T) and MP2 in the double-zeta one, without its highest empty orbitals. For the pair it's the lowest over the configurations that are lowest in r²SCAN, ωB97M-V or MP2. A run with an amplitude over 0.6 has broken down, and isn't counted, for the pair or for an atom. CCSD(T) also needs the same Hartree–Fock determinant in both bases. So under 100 eV it isn't given where a jump in the difference between their MP2 correlation energies suggests otherwise, as at about 0.2% of points. MP2 and CCSD(T) correlate all 26 electrons.", "formulas": "ZBL, Kr–C and Molière aren't calculations of this pair. They're the general screened Coulomb formulas that simulators of sputtering and implantation use, with the last two on Firsov's screening length, as in SDTrimSP's manual (Mutzke et al., report IPP 2019-02).", "numerical_checks": "A sample of 89 pairs was searched again, about twice as widely. Atoms with open d shells are the hardest to search, and there is one such atom in 39 of those pairs, and two in 14. Of the sample's 1845 distances, the second search was over 0.05 eV lower at 5 (at worst by 0.08 eV, for Mg–La at 2.2 Å, or 4% of its energy of 2.11 eV), and the first at 4 (at worst by 0.12 eV, for Br–Zr at 2 Å, or 7.1% of its energy of -1.67 eV). At 24 test geometries of 12 pairs, a much finer grid, exact integrals on the same density, and dropping fewer nearly dependent functions each moved r²SCAN's repulsion by at most 0.004 eV, and at most 0.7%.", "lab_check": "This sort of pair hasn't been checked against measurements, which we have only for pairs of noble gases. Pairs of noble gases missed our check against 26 curves of 14 pairs, which were fitted to the scattering of fast beams between 1954 and 1974, and mostly come from one review (Leonas, Sov. Phys. Usp. 15, 266 (1973)). At the middles of those curves, from 0.4 to 78 eV, r²SCAN's closest approach is off by a mean 5.4% (the mark was 5%, the signed mean is +3.7% and the worst 13%), CCSD(T)'s by 5.4% and the ZBL formula's by 9.7%. In its changes between pairs, of a mean 0.61 Å, r²SCAN is off by 21% (the mark was a third), with the right sign in 219 of the 222 over 0.1 Å.", "doubts": ["Some of these results are doubtful; see the notes after them."], "free_atoms_in_r²SCAN": {"He": {"spin": 0, "highest_filled_level_eV": -16.54}, "Cr": {"spin": 6, "highest_filled_level_eV": -3.82}}, "energies_eV": [{"distance_Å": 0.05, "r²SCAN": 9666.4, "LDA": 9665.1, "PBE0": 9666.3, "ωB97M-V": 9666.8, "Hartree–Fock": 9670.7, "MP2": 9666.6, "CCSD(T)": 9667.5, "ZBL": 9642.9, "Kr–C": 9881.1, "Molière": 9401.2}, {"distance_Å": 0.07, "r²SCAN": 6129.7, "LDA": 6128.0, "PBE0": 6129.4, "ωB97M-V": 6129.8, "Hartree–Fock": 6131.9, "MP2": 6129.5, "CCSD(T)": 6129.7, "ZBL": 6092.9, "Kr–C": 6260.0, "Molière": 5955.1}, {"distance_Å": 0.1, "r²SCAN": 3634.6, "LDA": 3632.5, "PBE0": 3634.1, "ωB97M-V": 3634.5, "Hartree–Fock": 3636.7, "MP2": 3633.9, "CCSD(T)": 3634.7, "ZBL": 3603.4, "Kr–C": 3708.5, "Molière": 3537.4}, {"distance_Å": 0.125, "r²SCAN": 2567.8, "LDA": 2565.4, "PBE0": 2567.2, "ωB97M-V": 2567.6, "Hartree–Fock": 2570.1, "MP2": 2567.1, "CCSD(T)": 2567.8, "ZBL": 2531.4, "Kr–C": 2608.7, "Molière": 2493.5}, {"distance_Å": 0.15, "r²SCAN": 1909.8, "LDA": 1907.0, "PBE0": 1909.2, "ωB97M-V": 1909.5, "Hartree–Fock": 1912.4, "MP2": 1909.2, "CCSD(T)": 1909.8, "ZBL": 1865.6, "Kr–C": 1926.9, "Molière": 1844.5}, {"distance_Å": 0.2, "r²SCAN": 1155.2, "LDA": 1152.0, "PBE0": 1154.5, "ωB97M-V": 1154.7, "Hartree–Fock": 1158.7, "MP2": 1154.6, "CCSD(T)": 1155.1, "ZBL": 1111.5, "Kr–C": 1157.7, "Molière": 1111.4}, {"distance_Å": 0.25, "r²SCAN": 742.2, "LDA": 739.4, "PBE0": 741.6, "ωB97M-V": 741.6, "Hartree–Fock": 745.4, "MP2": 741.6, "CCSD(T)": 742.1, "ZBL": 717.1, "Kr–C": 756.5, "Molière": 730.7}, {"distance_Å": 0.3, "r²SCAN": 493.4, "LDA": 491.0, "PBE0": 492.8, "ωB97M-V": 492.6, "Hartree–Fock": 495.9, "MP2": 492.7, "CCSD(T)": 492.7, "ZBL": 487.7, "Kr–C": 522.3, "Molière": 510.2}, {"distance_Å": 0.35, "r²SCAN": 337.6, "LDA": 335.4, "PBE0": 337.0, "ωB97M-V": 336.6, "Hartree–Fock": 339.6, "MP2": 336.9, "CCSD(T)": 336.6, "ZBL": 344.5, "Kr–C": 374.7, "Molière": 372.3}, {"distance_Å": 0.4, "r²SCAN": 237.7, "LDA": 235.5, "PBE0": 236.9, "ωB97M-V": 236.5, "Hartree–Fock": 239.4, "MP2": 236.8, "CCSD(T)": 236.4, "ZBL": 250.7, "Kr–C": 276.6, "Molière": 280.8}, {"distance_Å": 0.45, "r²SCAN": 172.2, "LDA": 169.7, "PBE0": 171.2, "ωB97M-V": 170.7, "Hartree–Fock": 173.7, "MP2": 171.0, "CCSD(T)": 170.7, "ZBL": 186.8, "Kr–C": 208.8, "Molière": 217.4}, {"distance_Å": 0.5, "r²SCAN": 128.0, "LDA": 125.4, "PBE0": 127.0, "ωB97M-V": 126.6, "Hartree–Fock": 129.6, "MP2": 126.8, "CCSD(T)": 126.5, "ZBL": 142.0, "Kr–C": 160.5, "Molière": 171.7}, {"distance_Å": 0.6, "r²SCAN": 75.97, "LDA": 73.34, "PBE0": 74.98, "ωB97M-V": 74.62, "Hartree–Fock": 77.37, "MP2": 74.91, "CCSD(T)": 74.67, "ZBL": 86.0, "Kr–C": 98.95, "Molière": 111.9}, {"distance_Å": 0.7, "r²SCAN": 47.88, "LDA": 45.76, "PBE0": 47.52, "ωB97M-V": 47.13, "Hartree–Fock": 49.31, "MP2": 47.47, "CCSD(T)": 47.27, "ZBL": 54.75, "Kr–C": 63.79, "Molière": 75.94}, {"distance_Å": 0.8, "r²SCAN": 30.71, "LDA": 29.24, "PBE0": 30.44, "ωB97M-V": 30.21, "Hartree–Fock": 32.29, "MP2": 30.57, "CCSD(T)": 30.46, "ZBL": 36.19, "Kr–C": 42.58, "Molière": 52.99}, {"distance_Å": 0.9, "r²SCAN": 19.78, "LDA": 18.42, "PBE0": 19.56, "ωB97M-V": 19.29, "Hartree–Fock": 21.19, "MP2": 19.8, "CCSD(T)": 19.53, "ZBL": 24.63, "Kr–C": 29.24, "Molière": 37.7}, {"distance_Å": 1.0, "r²SCAN": 12.76, "LDA": 11.54, "PBE0": 12.59, "ωB97M-V": 12.27, "Hartree–Fock": 13.87, "MP2": 12.84, "CCSD(T)": 12.47, "ZBL": 17.16, "Kr–C": 20.54, "Molière": 27.21}, {"distance_Å": 1.1, "r²SCAN": 8.326, "LDA": 7.239, "PBE0": 8.175, "ωB97M-V": 7.814, "Hartree–Fock": 9.136, "MP2": 8.373, "CCSD(T)": 7.978, "ZBL": 12.18, "Kr–C": 14.71, "Molière": 19.85}, {"distance_Å": 1.2, "r²SCAN": 5.565, "LDA": 4.613, "PBE0": 5.425, "ωB97M-V": 5.028, "Hartree–Fock": 6.081, "MP2": 5.543, "CCSD(T)": 5.177, "ZBL": 8.786, "Kr–C": 10.7, "Molière": 14.62}, {"distance_Å": 1.3, "r²SCAN": 3.624, "LDA": 3.05, "PBE0": 3.648, "ωB97M-V": 3.311, "Hartree–Fock": 4.05, "MP2": 3.601, "CCSD(T)": 3.462, "ZBL": 6.424, "Kr–C": 7.885, "Molière": 10.84}, {"distance_Å": 1.4, "r²SCAN": 2.399, "LDA": 1.98, "PBE0": 2.431, "ωB97M-V": 2.268, "Hartree–Fock": 2.753, "MP2": 2.394, "CCSD(T)": 2.413, "ZBL": 4.754, "Kr–C": 5.873, "Molière": 8.085}, {"distance_Å": 1.5, "r²SCAN": 1.629, "LDA": 1.277, "PBE0": 1.667, "ωB97M-V": 1.644, "Hartree–Fock": 1.924, "MP2": 1.645, "CCSD(T)": 1.65, "ZBL": 3.557, "Kr–C": 4.414, "Molière": 6.063}, {"distance_Å": 1.6, "r²SCAN": 1.141, "LDA": 0.846, "PBE0": 1.183, "ωB97M-V": 1.175, "Hartree–Fock": 1.39, "MP2": 1.177, "CCSD(T)": 1.17, "ZBL": 2.688, "Kr–C": 3.343, "Molière": 4.567}, {"distance_Å": 1.8, "r²SCAN": 0.62, "LDA": 0.412, "PBE0": 0.662, "ωB97M-V": 0.662, "Hartree–Fock": 0.803, "MP2": 0.678, "CCSD(T)": 0.661, "ZBL": 1.577, "Kr–C": 1.952, "Molière": 2.621}, {"distance_Å": 2.0, "r²SCAN": 0.377, "LDA": 0.226, "PBE0": 0.413, "ωB97M-V": 0.427, "Hartree–Fock": 0.517, "MP2": 0.439, "CCSD(T)": 0.42, "ZBL": 0.956, "Kr–C": 1.161, "Molière": 1.523}, {"distance_Å": 2.2, "r²SCAN": 0.243, "LDA": 0.13, "PBE0": 0.271, "ωB97M-V": 0.298, "Hartree–Fock": 0.353, "MP2": 0.297, "CCSD(T)": 0.282, "ZBL": 0.596, "Kr–C": 0.7, "Molière": 0.894}, {"distance_Å": 2.4, "r²SCAN": 0.159, "LDA": 0.072, "PBE0": 0.18, "ωB97M-V": 0.213, "Hartree–Fock": 0.246, "MP2": 0.202, "CCSD(T)": 0.191, "ZBL": 0.381, "Kr–C": 0.426, "Molière": 0.529}, {"distance_Å": 2.6, "r²SCAN": 0.103, "LDA": 0.035, "PBE0": 0.118, "ωB97M-V": 0.153, "Hartree–Fock": 0.171, "MP2": 0.134, "CCSD(T)": 0.127, "ZBL": 0.249, "Kr–C": 0.262, "Molière": 0.315}, {"distance_Å": 2.8, "r²SCAN": 0.066, "LDA": 0.012, "PBE0": 0.075, "ωB97M-V": 0.107, "Hartree–Fock": 0.118, "MP2": 0.087, "CCSD(T)": 0.082, "ZBL": 0.166, "Kr–C": 0.162, "Molière": 0.189}], "closest_approach": {"about": "The turning point of a head-on collision with that energy in the centre-of-mass frame, by interpolating each method's energies.", "values": [{"energy_eV": 1, "distance_Å": {"r²SCAN": 1.64, "LDA": 1.558, "PBE0": 1.654, "ωB97M-V": 1.652, "Hartree–Fock": 1.715, "MP2": 1.654, "CCSD(T)": 1.651, "ZBL": 1.981, "Kr–C": 2.058, "Molière": 2.158}, "formulas'_errors_in_%_of_r²SCAN's_distance": {"ZBL": 20.8, "Kr–C": 25.5, "Molière": 31.6}, "of_the_methods_but_Hartree–Fock": {"spread_in_%_of_r²SCAN's_distance": 5.9, "against_ZBL": "all stop the atoms closer together"}}, {"energy_eV": 3, "distance_Å": {"r²SCAN": 1.345, "LDA": 1.304, "PBE0": 1.348, "ωB97M-V": 1.325, "Hartree–Fock": 1.377, "MP2": 1.344, "CCSD(T)": 1.339, "ZBL": 1.56, "Kr–C": 1.64, "Molière": 1.751}, "formulas'_errors_in_%_of_r²SCAN's_distance": {"ZBL": 16.0, "Kr–C": 21.9, "Molière": 30.2}, "of_the_methods_but_Hartree–Fock": {"spread_in_%_of_r²SCAN's_distance": 3.3, "against_ZBL": "all stop the atoms closer together"}}, {"energy_eV": 10, "distance_Å": {"r²SCAN": 1.057, "LDA": 1.031, "PBE0": 1.053, "ωB97M-V": 1.045, "Hartree–Fock": 1.078, "MP2": 1.058, "CCSD(T)": 1.049, "ZBL": 1.16, "Kr–C": 1.222, "Molière": 1.327}, "formulas'_errors_in_%_of_r²SCAN's_distance": {"ZBL": 9.8, "Kr–C": 15.6, "Molière": 25.6}, "of_the_methods_but_Hartree–Fock": {"spread_in_%_of_r²SCAN's_distance": 2.6, "against_ZBL": "all stop the atoms closer together"}}, {"energy_eV": 30, "distance_Å": {"r²SCAN": 0.805, "LDA": 0.794, "PBE0": 0.803, "ωB97M-V": 0.802, "Hartree–Fock": 0.817, "MP2": 0.804, "CCSD(T)": 0.803, "ZBL": 0.848, "Kr–C": 0.893, "Molière": 0.97}, "formulas'_errors_in_%_of_r²SCAN's_distance": {"ZBL": 5.3, "Kr–C": 10.9, "Molière": 20.4}, "of_the_methods_but_Hartree–Fock": {"spread_in_%_of_r²SCAN's_distance": 1.4, "against_ZBL": "all stop the atoms closer together"}}, {"energy_eV": 100, "distance_Å": {"r²SCAN": 0.545, "LDA": 0.54, "PBE0": 0.543, "ωB97M-V": 0.543, "Hartree–Fock": 0.548, "MP2": 0.543, "CCSD(T)": 0.543, "ZBL": 0.569, "Kr–C": 0.598, "Molière": 0.628}, "formulas'_errors_in_%_of_r²SCAN's_distance": {"ZBL": 4.3, "Kr–C": 9.6, "Molière": 15.1}, "of_the_methods_but_Hartree–Fock": {"spread_in_%_of_r²SCAN's_distance": 0.9, "against_ZBL": "all stop the atoms closer together"}}, {"energy_eV": 300, "distance_Å": {"r²SCAN": 0.3664, "LDA": 0.3654, "PBE0": 0.3661, "ωB97M-V": 0.3659, "Hartree–Fock": 0.3673, "MP2": 0.366, "CCSD(T)": 0.3659, "ZBL": 0.3712, "Kr–C": 0.3862, "Molière": 0.3878}, "formulas'_errors_in_%_of_r²SCAN's_distance": {"ZBL": 1.3, "Kr–C": 5.4, "Molière": 5.8}, "of_the_methods_but_Hartree–Fock": {"spread_in_%_of_r²SCAN's_distance": 0.3, "against_ZBL": "all stop the atoms closer together"}}, {"energy_eV": 1000, "distance_Å": {"r²SCAN": 0.2158, "LDA": 0.2154, "PBE0": 0.2157, "ωB97M-V": 0.2157, "Hartree–Fock": 0.2161, "MP2": 0.2157, "CCSD(T)": 0.2158, "ZBL": 0.2114, "Kr–C": 0.2163, "Molière": 0.2118}, "formulas'_errors_in_%_of_r²SCAN's_distance": {"ZBL": -2.0, "Kr–C": 0.3, "Molière": -1.8}, "of_the_methods_but_Hartree–Fock": {"spread_in_%_of_r²SCAN's_distance": 0.2, "against_ZBL": "all stop the atoms farther apart"}}, {"energy_eV": 3000, "distance_Å": {"r²SCAN": 0.1133, "LDA": 0.1132, "PBE0": 0.1133, "ωB97M-V": 0.1133, "Hartree–Fock": 0.1133, "MP2": 0.1132, "CCSD(T)": 0.1133, "ZBL": 0.1125, "Kr–C": 0.1146, "Molière": 0.1113}, "formulas'_errors_in_%_of_r²SCAN's_distance": {"ZBL": -0.7, "Kr–C": 1.1, "Molière": -1.8}, "of_the_methods_but_Hartree–Fock": {"spread_in_%_of_r²SCAN's_distance": 0.0, "against_ZBL": "all stop the atoms farther apart"}}]}, "momentum_transfer_cross_section": {"about": "The classical scattering integral of 1 − cos θ over the impact area, at that energy in the centre-of-mass frame, by our own quadrature. A calculated curve counts only where it's positive, so the pair's attraction is left out. The nuclear stopping is the energy that the moving atom loses to one at rest, integrated over the impact area, and so is that area times half its loss in a head-on collision. It's for the elements' mean masses, and leaves out electronic stopping.", "values": [{"energy_eV": 100, "area_Å²": {"r²SCAN": 1.23, "LDA": 1.2, "PBE0": 1.22, "ωB97M-V": 1.22, "Hartree–Fock": 1.25, "MP2": 1.22, "CCSD(T)": 1.22, "ZBL": 1.34, "Kr–C": 1.48, "Molière": 1.7}, "formulas'_errors_in_%_of_r²SCAN's_area": {"ZBL": 8.8, "Kr–C": 20.5, "Molière": 38.1}, "nuclear_stopping": {"He on Cr": {"energy_in_the_laboratory_eV": 108, "eV_Å²": {"r²SCAN": 17.6, "ZBL": 19.1}}, "Cr on He": {"energy_in_the_laboratory_eV": 1399, "eV_Å²": {"r²SCAN": 228.0, "ZBL": 248.0}}}}, {"energy_eV": 300, "area_Å²": {"r²SCAN": 0.571, "LDA": 0.565, "PBE0": 0.569, "ωB97M-V": 0.568, "Hartree–Fock": 0.575, "MP2": 0.568, "CCSD(T)": 0.568, "ZBL": 0.604, "Kr–C": 0.662, "Molière": 0.7}, "formulas'_errors_in_%_of_r²SCAN's_area": {"ZBL": 5.8, "Kr–C": 15.9, "Molière": 22.6}, "nuclear_stopping": {"He on Cr": {"energy_in_the_laboratory_eV": 323, "eV_Å²": {"r²SCAN": 24.5, "ZBL": 25.9}}, "Cr on He": {"energy_in_the_laboratory_eV": 4197, "eV_Å²": {"r²SCAN": 318.0, "ZBL": 337.0}}}}, {"energy_eV": 1000, "area_Å²": {"r²SCAN": 0.22, "LDA": 0.219, "PBE0": 0.219, "ωB97M-V": 0.219, "Hartree–Fock": 0.221, "MP2": 0.219, "CCSD(T)": 0.219, "ZBL": 0.217, "Kr–C": 0.231, "Molière": 0.227}, "formulas'_errors_in_%_of_r²SCAN's_area": {"ZBL": -1.4, "Kr–C": 5.0, "Molière": 3.1}, "nuclear_stopping": {"He on Cr": {"energy_in_the_laboratory_eV": 1077, "eV_Å²": {"r²SCAN": 31.4, "ZBL": 31.0}}, "Cr on He": {"energy_in_the_laboratory_eV": 13991, "eV_Å²": {"r²SCAN": 408.0, "ZBL": 402.0}}}}, {"energy_eV": 3000, "area_Å²": {"r²SCAN": 0.0722, "LDA": 0.072, "PBE0": 0.0721, "ωB97M-V": 0.0722, "Hartree–Fock": 0.0723, "MP2": 0.0721, "CCSD(T)": 0.0722, "ZBL": 0.0702, "Kr–C": 0.0733, "Molière": 0.07}, "formulas'_errors_in_%_of_r²SCAN's_area": {"ZBL": -2.7, "Kr–C": 1.6, "Molière": -3.0}, "nuclear_stopping": {"He on Cr": {"energy_in_the_laboratory_eV": 3231, "eV_Å²": {"r²SCAN": 31.0, "ZBL": 30.1}}, "Cr on He": {"energy_in_the_laboratory_eV": 41972, "eV_Å²": {"r²SCAN": 402.0, "ZBL": 391.0}}}}]}, "electronic_states": {"about": "In r²SCAN. The screening is the energy as a share of the bare nuclei's repulsion. The spin is the excess of electrons with one spin over those with the other, or 2S. Where S² is well over S(S + 1), the determinant mixes several spin states, and its spin needn't be the true ground state's. Other methods' spins are given where their lowest configuration's differs. A dipole is positive if the second atom's end is. The next configuration's energy is over the lowest's, and is given only where one that was run lies within 1 eV. It has to differ in its numbers of σ, π, δ or φ electrons, or of doubly filled orbitals.", "values": [{"distance_Å": 0.05, "screening": 0.699, "electrons": "13 σ, 11 π, 2 δ", "spin": 4, "S²": 6.01, "highest_filled_level_eV": -3.8, "dipole_D": 0.59, "next_configuration_eV": 0.01, "starts_tried": 20}, {"distance_Å": 0.07, "screening": 0.621, "electrons": "13 σ, 11 π, 2 δ", "spin": 4, "S²": 6.01, "highest_filled_level_eV": -3.29, "dipole_D": 0.75, "next_configuration_eV": 0.12, "starts_tried": 20}, {"distance_Å": 0.1, "screening": 0.526, "electrons": "13 σ, 11 π, 2 δ", "spin": 4, "S²": 6.01, "highest_filled_level_eV": -2.89, "dipole_D": 0.73, "next_configuration_eV": 0.46, "starts_tried": 20}, {"distance_Å": 0.125, "screening": 0.464, "electrons": "13 σ, 11 π, 2 δ", "spin": 4, "S²": 6.01, "highest_filled_level_eV": -2.94, "dipole_D": 0.65, "next_configuration_eV": 0.77, "starts_tried": 19}, {"distance_Å": 0.15, "screening": 0.414, "electrons": "13 σ, 11 π, 2 δ", "spin": 4, "S²": 6.0, "highest_filled_level_eV": -3.1, "dipole_D": 0.6, "spin_in_other_methods": {"LDA": 2, "ωB97M-V": 2, "CCSD(T)": 2}, "next_configuration_eV": 0.39, "starts_tried": 16}, {"distance_Å": 0.2, "screening": 0.334, "electrons": "13 σ, 12 π, 1 δ", "spin": 2, "S²": 2.0, "highest_filled_level_eV": -3.63, "dipole_D": 0.31, "spin_in_other_methods": {"Hartree–Fock": 4}, "next_configuration_eV": 0.51, "starts_tried": 21}, {"distance_Å": 0.25, "screening": 0.268, "electrons": "13 σ, 12 π, 1 δ", "spin": 2, "S²": 2.0, "highest_filled_level_eV": -3.36, "dipole_D": 0.3, "spin_in_other_methods": {"Hartree–Fock": 0}, "next_configuration_eV": 0.97, "starts_tried": 18}, {"distance_Å": 0.3, "screening": 0.214, "electrons": "13 σ, 12 π, 1 δ", "spin": 2, "S²": 2.0, "highest_filled_level_eV": -3.22, "dipole_D": 0.36, "spin_in_other_methods": {"ωB97M-V": 0, "Hartree–Fock": 0, "CCSD(T)": 0}, "next_configuration_eV": 0.75, "starts_tried": 18}, {"distance_Å": 0.35, "screening": 0.171, "electrons": "13 σ, 12 π, 1 δ", "spin": 2, "S²": 2.0, "highest_filled_level_eV": -3.11, "dipole_D": 0.46, "spin_in_other_methods": {"ωB97M-V": 0, "Hartree–Fock": 0, "CCSD(T)": 0}, "next_configuration_eV": 0.53, "starts_tried": 17}, {"distance_Å": 0.4, "screening": 0.138, "electrons": "13 σ, 12 π, 1 δ", "spin": 2, "S²": 2.0, "highest_filled_level_eV": -2.98, "dipole_D": 0.59, "spin_in_other_methods": {"LDA": 0, "PBE0": 0, "ωB97M-V": 0, "Hartree–Fock": 0, "MP2": 0, "CCSD(T)": 0}, "next_configuration_eV": 0.27, "starts_tried": 17}, {"distance_Å": 0.45, "screening": 0.112, "electrons": "14 σ, 12 π", "spin": 0, "S²": 0.0, "highest_filled_level_eV": -5.07, "dipole_D": 1.58, "next_configuration_eV": 0.01, "starts_tried": 17}, {"distance_Å": 0.5, "screening": 0.0926, "electrons": "14 σ, 12 π", "spin": 0, "S²": 0.0, "highest_filled_level_eV": -5.18, "dipole_D": 1.77, "next_configuration_eV": 0.25, "starts_tried": 18}, {"distance_Å": 0.6, "screening": 0.0659, "electrons": "14 σ, 12 π", "spin": 0, "S²": 0.0, "highest_filled_level_eV": -5.26, "dipole_D": 2.02, "spin_in_other_methods": {"Hartree–Fock": 4}, "next_configuration_eV": 0.17, "starts_tried": 19}, {"distance_Å": 0.7, "screening": 0.0485, "electrons": "14 σ, 10 π, 2 δ", "spin": 4, "S²": 6.02, "highest_filled_level_eV": -4.54, "dipole_D": 2.49, "spin_in_other_methods": {"LDA": 0, "PBE0": 0, "ωB97M-V": 0, "MP2": 0, "CCSD(T)": 0}, "next_configuration_eV": 0.19, "starts_tried": 24}, {"distance_Å": 0.8, "screening": 0.0355, "electrons": "14 σ, 10 π, 2 δ", "spin": 4, "S²": 6.03, "highest_filled_level_eV": -4.3, "dipole_D": 2.12, "next_configuration_eV": 0.65, "starts_tried": 21}, {"distance_Å": 0.9, "screening": 0.0257, "electrons": "14 σ, 10 π, 2 δ", "spin": 4, "S²": 6.05, "highest_filled_level_eV": -4.08, "dipole_D": 1.52, "next_configuration_eV": 0.93, "starts_tried": 21}, {"distance_Å": 1.0, "screening": 0.0185, "electrons": "14 σ, 10 π, 2 δ", "spin": 4, "S²": 6.1, "highest_filled_level_eV": -3.9, "dipole_D": 0.77, "next_configuration_eV": 0.68, "starts_tried": 17}, {"distance_Å": 1.1, "screening": 0.0133, "electrons": "14 σ, 10 π, 2 δ", "spin": 4, "S²": 6.19, "highest_filled_level_eV": -3.77, "dipole_D": -0.04, "next_configuration_eV": 0.32, "starts_tried": 19}, {"distance_Å": 1.2, "screening": 0.00966, "electrons": "14 σ, 10 π, 2 δ", "spin": 4, "S²": 6.3, "highest_filled_level_eV": -3.67, "dipole_D": -0.77, "spin_in_other_methods": {"Hartree–Fock": 6, "MP2": 6}, "next_configuration_eV": 0.01, "starts_tried": 19}, {"distance_Å": 1.3, "screening": 0.00682, "electrons": "14 σ, 10 π, 2 δ", "spin": 6, "S²": 12.0, "highest_filled_level_eV": -3.06, "dipole_D": -3.01, "spin_in_other_methods": {"LDA": 4, "ωB97M-V": 4, "CCSD(T)": 4}, "next_configuration_eV": 0.25, "starts_tried": 20}, {"distance_Å": 1.4, "screening": 0.00486, "electrons": "14 σ, 10 π, 2 δ", "spin": 6, "S²": 12.0, "highest_filled_level_eV": -3.16, "dipole_D": -2.85, "spin_in_other_methods": {"ωB97M-V": 4}, "next_configuration_eV": 0.46, "starts_tried": 16}, {"distance_Å": 1.5, "screening": 0.00353, "electrons": "14 σ, 10 π, 2 δ", "spin": 6, "S²": 12.0, "highest_filled_level_eV": -3.26, "dipole_D": -2.67, "spin_in_other_methods": {"ωB97M-V": 4}, "next_configuration_eV": 0.64, "starts_tried": 16}, {"distance_Å": 1.6, "screening": 0.00264, "electrons": "14 σ, 10 π, 2 δ", "spin": 6, "S²": 12.0, "highest_filled_level_eV": -3.35, "dipole_D": -2.47, "next_configuration_eV": 0.79, "starts_tried": 17}, {"distance_Å": 1.8, "screening": 0.00162, "electrons": "14 σ, 10 π, 2 δ", "spin": 6, "S²": 12.0, "highest_filled_level_eV": -3.51, "dipole_D": -2.05, "starts_tried": 16}, {"distance_Å": 2.0, "screening": 0.00109, "electrons": "14 σ, 10 π, 2 δ", "spin": 6, "S²": 12.0, "highest_filled_level_eV": -3.62, "dipole_D": -1.64, "starts_tried": 17}, {"distance_Å": 2.2, "screening": 0.000774, "electrons": "14 σ, 10 π, 2 δ", "spin": 6, "S²": 12.0, "highest_filled_level_eV": -3.69, "dipole_D": -1.27, "starts_tried": 17}, {"distance_Å": 2.4, "screening": 0.000553, "electrons": "14 σ, 10 π, 2 δ", "spin": 6, "S²": 12.0, "highest_filled_level_eV": -3.73, "dipole_D": -0.96, "starts_tried": 17}, {"distance_Å": 2.6, "screening": 0.000389, "electrons": "14 σ, 10 π, 2 δ", "spin": 6, "S²": 12.0, "highest_filled_level_eV": -3.76, "dipole_D": -0.7, "starts_tried": 17}, {"distance_Å": 2.8, "screening": 0.000267, "electrons": "14 σ, 10 π, 2 δ", "spin": 6, "S²": 12.0, "highest_filled_level_eV": -3.78, "dipole_D": -0.51, "starts_tried": 18}]}, "convergence_with_the_basis": [{"distance_Å": 0.125, "r²SCAN_eV": {"double_zeta": 2570.4, "triple_zeta": 2567.8, "quadruple_zeta": 2567.4}, "triple_over_quadruple_in_%": 0.0}, {"distance_Å": 0.35, "r²SCAN_eV": {"double_zeta": 340.5, "triple_zeta": 337.6, "quadruple_zeta": 337.1}, "triple_over_quadruple_in_%": 0.2}, {"distance_Å": 0.8, "r²SCAN_eV": {"double_zeta": 30.98, "triple_zeta": 30.71, "quadruple_zeta": 30.66}, "triple_over_quadruple_in_%": 0.1}, {"distance_Å": 1.3, "r²SCAN_eV": {"double_zeta": 3.55, "triple_zeta": 3.624, "quadruple_zeta": 3.627}, "triple_over_quadruple_in_%": -0.1}], "against_VASP": {"about": "How close VASP's PAW files can come. These are other runs than those above: r²SCAN without spin and with Fermi smearing of 0.3 eV, for the pair and its atoms, so that both codes treat spin and occupations alike. The values are free energies. VASP had its PBE-made files, a cubic box of 11 Å and the stated cutoff. Its error is against PySCF with all electrons, and includes those of its frozen cores, its overlapping spheres, its cutoff and its box, and that of PySCF's basis. The box's reached 3.5% in tests with Cs, at 3 eV. VASP's error is given as a percentage only where the all-electron repulsion is over 3 eV. A null is a run that didn't converge or finish, as VASP's may not where its spheres overlap far.", "values": [{"distance_Å": 0.4, "all_electrons_eV": 232.9, "VASP_eV": {"He and Cr at 400 eV": 182.4, "He and Cr_pv at 400 eV": 293.6, "He_GW and Cr_sv_GW at 900 eV": 312.1}, "error_in_%": {"He and Cr at 400 eV": -21.7, "He and Cr_pv at 400 eV": 26.1, "He_GW and Cr_sv_GW at 900 eV": 34.0}}, {"distance_Å": 0.45, "all_electrons_eV": 167.2, "VASP_eV": {"He and Cr at 400 eV": 142.4, "He and Cr_pv at 400 eV": 222.9, "He_GW and Cr_sv_GW at 900 eV": 227.1}, "error_in_%": {"He and Cr at 400 eV": -14.8, "He and Cr_pv at 400 eV": 33.3, "He_GW and Cr_sv_GW at 900 eV": 35.8}}, {"distance_Å": 0.5, "all_electrons_eV": 123.1, "VASP_eV": {"He and Cr at 400 eV": 112.2, "He and Cr_pv at 400 eV": 169.5, "He_GW and Cr_sv_GW at 900 eV": 165.5}, "error_in_%": {"He and Cr at 400 eV": -8.9, "He and Cr_pv at 400 eV": 37.7, "He_GW and Cr_sv_GW at 900 eV": 34.4}}, {"distance_Å": 0.6, "all_electrons_eV": 71.12, "VASP_eV": {"He and Cr at 400 eV": 70.29, "He and Cr_pv at 400 eV": 97.92, "He_GW and Cr_sv_GW at 900 eV": 90.26}, "error_in_%": {"He and Cr at 400 eV": -1.2, "He and Cr_pv at 400 eV": 37.7, "He_GW and Cr_sv_GW at 900 eV": 26.9}}, {"distance_Å": 0.7, "all_electrons_eV": 43.45, "VASP_eV": {"He and Cr at 400 eV": 43.87, "He and Cr_pv at 400 eV": 56.07, "He_GW and Cr_sv_GW at 900 eV": 51.41}, "error_in_%": {"He and Cr at 400 eV": 1.0, "He and Cr_pv at 400 eV": 29.0, "He_GW and Cr_sv_GW at 900 eV": 18.3}}, {"distance_Å": 0.8, "all_electrons_eV": 27.04, "VASP_eV": {"He and Cr at 400 eV": 27.0, "He and Cr_pv at 400 eV": 31.76, "He_GW and Cr_sv_GW at 900 eV": 29.82}, "error_in_%": {"He and Cr at 400 eV": -0.2, "He and Cr_pv at 400 eV": 17.4, "He_GW and Cr_sv_GW at 900 eV": 10.3}}, {"distance_Å": 0.9, "all_electrons_eV": 16.73, "VASP_eV": {"He and Cr at 400 eV": 16.47, "He and Cr_pv at 400 eV": 18.03, "He_GW and Cr_sv_GW at 900 eV": 17.48}, "error_in_%": {"He and Cr at 400 eV": -1.6, "He and Cr_pv at 400 eV": 7.7, "He_GW and Cr_sv_GW at 900 eV": 4.5}}, {"distance_Å": 1.0, "all_electrons_eV": 10.17, "VASP_eV": {"He and Cr at 400 eV": 10.05, "He and Cr_pv at 400 eV": 10.44, "He_GW and Cr_sv_GW at 900 eV": 10.35}, "error_in_%": {"He and Cr at 400 eV": -1.3, "He and Cr_pv at 400 eV": 2.7, "He_GW and Cr_sv_GW at 900 eV": 1.7}}, {"distance_Å": 1.1, "all_electrons_eV": 6.061, "VASP_eV": {"He and Cr at 400 eV": 6.135, "He and Cr_pv at 400 eV": 6.213, "He_GW and Cr_sv_GW at 900 eV": 6.128}, "error_in_%": {"He and Cr at 400 eV": 1.2, "He and Cr_pv at 400 eV": 2.5, "He_GW and Cr_sv_GW at 900 eV": 1.1}}, {"distance_Å": 1.2, "all_electrons_eV": 3.543, "VASP_eV": {"He and Cr at 400 eV": 3.702, "He and Cr_pv at 400 eV": 3.729, "He_GW and Cr_sv_GW at 900 eV": 3.595}, "error_in_%": {"He and Cr at 400 eV": 4.5, "He and Cr_pv at 400 eV": 5.2, "He_GW and Cr_sv_GW at 900 eV": 1.5}}, {"distance_Å": 1.3, "all_electrons_eV": 2.044, "VASP_eV": {"He and Cr at 400 eV": 2.178, "He and Cr_pv at 400 eV": 2.216, "He_GW and Cr_sv_GW at 900 eV": 2.09}}, {"distance_Å": 1.4, "all_electrons_eV": 1.181, "VASP_eV": {"He and Cr at 400 eV": 1.26, "He and Cr_pv at 400 eV": 1.3, "He_GW and Cr_sv_GW at 900 eV": 1.216}}, {"distance_Å": 1.5, "all_electrons_eV": 0.704, "VASP_eV": {"He and Cr at 400 eV": 0.741, "He and Cr_pv at 400 eV": 0.792, "He_GW and Cr_sv_GW at 900 eV": 0.733}}, {"distance_Å": 1.6, "all_electrons_eV": 0.454, "VASP_eV": {"He and Cr at 400 eV": 0.468, "He and Cr_pv at 400 eV": 0.525, "He_GW and Cr_sv_GW at 900 eV": 0.466}}]}, "notes_on_the_results": {"doubts": ["At 0.05 Å a coupled-cluster amplitude is over 0.25, so one determinant describes the pair poorly, and MP2 and CCSD(T) are less sure there."]}, "run_times": ["a free atom's levels in PySCF, in r²SCAN and then Hartree–Fock, to choose its frozen core, 2 runs (1 atoms): 2 to 7 s each on 16 vCPUs (AMD EPYC).", "all-electron runs of a free atom in PySCF: a search of its configurations in r²SCAN, and then LDA, PBE0, ωB97M-V, Hartree–Fock, MP2 and CCSD(T), 2 runs (1 atoms): 6 to 78 s each on 16 vCPUs (AMD EPYC, Intel Xeon).", "all-electron runs of the pair at each distance in PySCF: a search of its configurations in r²SCAN, and then LDA, PBE0, ωB97M-V, Hartree–Fock, MP2 and CCSD(T) (2 atoms): 1,906 s on 16 vCPUs (AMD EPYC).", "a search of the pair's configurations, in all-electron Hartree–Fock in PySCF (2 atoms): 129 s on 16 vCPUs (AMD EPYC).", "all-electron runs of a free atom in PySCF, from each high-spin filling of its s and d orbitals: r²SCAN, LDA, PBE0, ωB97M-V, Hartree–Fock, MP2 and CCSD(T) (1 atoms): 167 s on 16 vCPUs (AMD EPYC).", "all-electron r²SCAN single points without spin in PySCF, of the pair and its atoms (2 atoms): 42 s on 16 vCPUs (Intel Xeon)."]}